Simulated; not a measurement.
{"property": "formation energy and charge levels of a defect in a 2D semiconductor or insulator", "host": "monolayer SnS₂ (1T)", "formula": "SnS2", "defect": "Al on a site of Sn beside O on a site of S", "symbol": "Al_Sn–O_S", "series": ["Atoms on a site of Sn, beside O on a site of S, in monolayer SnS₂, with what is put in changing", "Monolayers with Al on the site of a cation beside O on the site of an anion, with the host changing"], "method": "Plane-wave PAW DFT in our DFT code, on a free-standing monolayer that repeats only in its plane, with no symmetry and no vibrations. r²SCAN+rVV10 made 78 rough relaxations in a cell of 36 sites at one k-point, from different sites, remade bonds, random moves and net spins, and from the lowest neutral shapes among 120 relaxations in a learned potential. The search had no starts from the learned potential PET-MAD. In 3,051 other cases its starts gave a neutral form over 0.1 eV (4% of a typical gap) below the other first starts' in 1.0%, and such a form of another defect in 2.4%. That test covered only neutral states. r²SCAN+rVV10 relaxed the lowest few at each charge in the main cell of 108 sites at Γ, and HSE06, which has no dispersion here, relaxed the lowest few of those, and each charge's shape at the next. r²SCAN+rVV10 also tried HSE06's lowest. rev-vdW-DF2 relaxed only r²SCAN+rVV10's lowest, or failing that HSE06's. Each of these three functionals has its own lattice, which is held. Forces were brought under 0.025 eV/Å. The charges from −2 to +2 were tried. The screened hybrid is a single point on HSE06's structure. It is r²SCAN with a share of exact exchange that follows the sheet's calculated screening, from 13% at short range to 100% at long range. Spin–orbit coupling is only in the values that name it, which are single points with any moment along the normal. Each listed charge's lowest state in the main cell was tested by our DFT code's search for lower electronic states. A charged cell is corrected to a lone defect by our own form of the dielectric-slab correction (after Komsa and others, Phys. Rev. X 4, 031044), with r²SCAN+rVV10's static polarisabilities and the far atoms' potentials.", "lab_check_and_known_error": "This kind missed its lab check for levels, sites and ionisation energies, and passed it for the type of doping. The levels were measured by tunnelling in Mo and W dichalcogenides on substrates, while these sheets are free, and are themselves uncertain by 0.1 to 0.35 eV. With spin–orbit shifts added, HSE06's one-electron levels missed 21 measured depths by 0.30 eV on average (14% of the gap, against a mark of 10%), mostly by being shallower, and ordered 87% of clearly different pairs rightly. Its charge transition levels missed 12 by 0.29 eV (15%), the screened hybrid's by 0.27 (14%), and both ordered only 55% rightly. HSE06 had the measured type of doping in 24 of 26 cases, and the site, shape or spin in 10 of 14, some of them measured on thicker crystals, and two hosts' ionisation energies missed by 3% on average. Before doubtful measurements were set aside those were 25 of 29, 10 of 15 and, for three hosts, 6%. No formation energy was checked against a measurement. In r²SCAN+rVV10, and mostly in Mo and W dichalcogenides, a cell about twice as large moved formation energies and levels by 0.02 eV on average (under 1% of the mean energy or gap), though a shallow carrier's can move by 0.2. In that functional VASP repeated 49 formation energies to 0.02 eV on average (0.7% of their mean size), and 99 levels to under 0.01 eV (0.3% of the gap). In 59 cases from across this kind, a search with three times the starts found an HSE06 state that was over 0.1 eV lower (4% of a typical gap) at 10 of 195 charges, by up to 0.85 eV, though at none in a Mo or W dichalcogenide.", "definitions": "A defect counts as named while its guests stay near their sites and no other atom leaves its own by most of a bond. Other defects of the same atoms, such as swaps, weren't searched in full. Charge transition levels are thermodynamic, between the lowest shapes and spins found at each charge, and include the weakly screened energy of charging a sheet in vacuum. Of the band gaps, only the screened hybrid's and G₀W₀'s have that energy too, so a level just beyond another method's edge (a negative depth) can be inside a free sheet's gap. The screened hybrid's depths can be a few tenths of an eV too large, as its gap is mostly wider than G₀W₀'s and lacks spin–orbit coupling. A substrate or a dielectric would narrow the gap, and make donors and acceptors shallower. A carrier spreads over the cell if its mean weight on the outer half of the atoms is over 60% of that on all. A charge that is only such a carrier isn't counted, and a method that doesn't hold a charge has no value for its levels. A defect that is positive at mid-gap acts as a donor, and one that is negative as an acceptor, while a neutral one may still be a deep trap. There two charges are given where a level lies within 0.1 eV, and a neutral defect's spread carrier counts as given up. The screening length is 2π times the in-plane polarisability. One-electron levels are Kohn–Sham eigenvalues above that method's valence band, aligned by the far atoms with no charge correction. They're among the ten bands on either side of the last filled one, less those that spread over the cell. Without spin or spin–orbit coupling each holds two electrons. HSE06's solid reservoirs have r²SCAN+rVV10's cells, which are scaled to its own minimum unless they hold layers, chains or molecules. In a limit that is rich in one of the host's elements, the monolayer sets the other's, and no further compound is considered. A method in which the monolayer is unstable against its elements has no such limits. Heights count from the bent sheet, and nearest atoms are in Å from the defect's middle, with z along the normal. Moments are Hirshfeld's. A small v is a vacancy.", "notes": ["At the charge -2, r²SCAN+rVV10 didn't hold a further electron at the defect.", "The charge +3 wasn't tried, and may be stable too.", "In HSE06 the charge +2 isn't listed as stable, since it's the lowest only at Fermi levels where the perfect sheet itself traps carriers, or within 0.05 eV of those.", "In the screened hybrid the charge +2 is stable over less than 0.15 eV, which is within the method's error."], "host_values": {"lattice_constants_Å": {"HSE06": [3.66], "r²SCAN+rVV10": [3.655], "rev-vdW-DF2": [3.683]}, "bonds_in_HSE06_Å": {"Sn–S": [2.56]}, "band_gap_eV": {"HSE06": 2.52, "screened hybrid": 3.58, "r²SCAN+rVV10": 1.95, "rev-vdW-DF2": 1.48, "r²SCAN+rVV10 with spin–orbit coupling": 1.96, "G₀W₀ from r²SCAN, on HSE06's structure": 3.38}, "valence_band_from_the_vacuum_eV": {"HSE06": -7.44, "screened hybrid": -8.03, "r²SCAN+rVV10": -7.11, "rev-vdW-DF2": -6.95, "r²SCAN+rVV10 with spin–orbit coupling": -7.11}, "static_screening_length_in_r²SCAN+rVV10_Å": 46.2, "carriers_trapped_by_the_perfect_sheet": {"about": "In the same cells and methods, the sheet with no defect was searched for a pair of holes or of electrons that traps itself, from joined atoms and broken bonds, and in HSE06 for a single carrier, from a few distortions. A positive depth means that they are lower trapped than in the band, and a negative one that the state is metastable. No barrier to trapping was calculated, and none of this was checked against a measurement.", "states": [{"carriers": "two holes", "structure_in_HSE06": "Of the host's atoms, these have drawn together: S–S from 3.66 to 2.11 Å. Of the host's atoms, these have drawn apart: S–Sn from 2.56 to 3.73 Å and S–Sn from 2.56 to 3.74 Å. The sheet bends by 0.2 Å across the cell.", "transition": "(+2/0)", "above_the_valence_band_eV": {"HSE06": 0.08, "screened hybrid": 0.51, "r²SCAN+rVV10": -0.37}}]}, "formation_energy_eV_per_formula_unit": {"HSE06": -1.36, "r²SCAN+rVV10": -1.38, "rev-vdW-DF2": -1.11}}, "formation_energy_when_neutral_eV": {"from fcc Al, O₂ gas, α-Sn and α-S": {"HSE06": -1.85, "r²SCAN+rVV10": -2.01, "rev-vdW-DF2": -2.11}, "on the two limits": "They are lower bounds, since a guest's own compounds with the host's elements may form first, which can raise them by several eV.", "Sn-rich, with Al from fcc Al and O from O₂ gas": {"HSE06": -2.53, "r²SCAN+rVV10": -2.7, "rev-vdW-DF2": -2.66}, "S-rich, with Al from fcc Al and O from O₂ gas": {"HSE06": -3.21, "r²SCAN+rVV10": -3.39, "rev-vdW-DF2": -3.22}}, "energy_to_part_it_into_its_two_neutral_defects_eV": {"HSE06": 0.33, "r²SCAN+rVV10": 0.33, "rev-vdW-DF2": 0.26}, "charge_with_the_Fermi_level_at_mid_gap": {"HSE06": "-1", "screened hybrid": "-1", "r²SCAN+rVV10": "-1", "rev-vdW-DF2": "-1"}, "charges_stable_within_the_gap": {"HSE06": [1, -1], "screened hybrid": [2, 1, 0, -1]}, "charge_transition_levels": [{"transition": "(+2/+1)", "caution": "Some of these results are doubtful; see the notes after them.", "from_the_vacuum_eV": {"HSE06": -7.38, "screened hybrid": -7.45, "r²SCAN+rVV10": -7.41, "rev-vdW-DF2": -7.39, "r²SCAN+rVV10 with spin–orbit coupling": -7.4}, "above_the_valence_band_eV": {"HSE06": 0.06, "screened hybrid": 0.58, "r²SCAN+rVV10": -0.29, "rev-vdW-DF2": -0.44, "r²SCAN+rVV10 with spin–orbit coupling": -0.29}, "below_the_conduction_band_eV": {"HSE06": 2.47, "screened hybrid": 3.01, "r²SCAN+rVV10": 2.25, "rev-vdW-DF2": 1.93, "r²SCAN+rVV10 with spin–orbit coupling": 2.25}, "notes_on_the_results": {"caution": ["In HSE06 and the screened hybrid the perfect sheet's own level for trapped holes is deeper than this one or within 0.2 eV of it, so in this step the defect holds them little better, if at all. At the charge +2 the same atoms were 0.6 eV lower as another defect, in r²SCAN+rVV10's rough search, which isn't counted."]}}, {"transition": "(+1/0)", "from_the_vacuum_eV": {"HSE06": -6.46, "screened hybrid": -6.65, "r²SCAN+rVV10": -6.71, "rev-vdW-DF2": -6.54, "r²SCAN+rVV10 with spin–orbit coupling": -6.71}, "above_the_valence_band_eV": {"HSE06": 0.99, "screened hybrid": 1.38, "r²SCAN+rVV10": 0.4, "rev-vdW-DF2": 0.4, "r²SCAN+rVV10 with spin–orbit coupling": 0.4}, "below_the_conduction_band_eV": {"HSE06": 1.54, "screened hybrid": 2.21, "r²SCAN+rVV10": 1.55, "rev-vdW-DF2": 1.08, "r²SCAN+rVV10 with spin–orbit coupling": 1.55}, "notes_on_the_results": {"caution": ["In HSE06 the charge 0 is never the lowest (negative U)."]}}, {"transition": "(0/-1)", "from_the_vacuum_eV": {"HSE06": -6.5, "screened hybrid": -6.55, "r²SCAN+rVV10": -6.49, "rev-vdW-DF2": -6.45, "r²SCAN+rVV10 with spin–orbit coupling": -6.49}, "above_the_valence_band_eV": {"HSE06": 0.95, "screened hybrid": 1.47, "r²SCAN+rVV10": 0.63, "rev-vdW-DF2": 0.49, "r²SCAN+rVV10 with spin–orbit coupling": 0.62}, "below_the_conduction_band_eV": {"HSE06": 1.58, "screened hybrid": 2.11, "r²SCAN+rVV10": 1.33, "rev-vdW-DF2": 0.99, "r²SCAN+rVV10 with spin–orbit coupling": 1.33}, "notes_on_the_results": {"caution": ["In HSE06 the charge 0 is never the lowest (negative U)."]}}, {"transition": "(+1/-1)", "from_the_vacuum_eV": {"HSE06": -6.48, "screened hybrid": -6.6, "r²SCAN+rVV10": -6.6, "rev-vdW-DF2": -6.5, "r²SCAN+rVV10 with spin–orbit coupling": -6.6}, "above_the_valence_band_eV": {"HSE06": 0.97, "screened hybrid": 1.42, "r²SCAN+rVV10": 0.51, "rev-vdW-DF2": 0.45, "r²SCAN+rVV10 with spin–orbit coupling": 0.51}, "below_the_conduction_band_eV": {"HSE06": 1.56, "screened hybrid": 2.16, "r²SCAN+rVV10": 1.44, "rev-vdW-DF2": 1.04, "r²SCAN+rVV10 with spin–orbit coupling": 1.44}}], "agreement_of_the_methods": "HSE06, r²SCAN+rVV10 and rev-vdW-DF2 agree on the sign of the formation energy from the elements, and span 0.26 eV, or 12% of the largest. HSE06, screened hybrid, r²SCAN+rVV10 and rev-vdW-DF2 agree on its charge at mid-gap. From the vacuum, the 4 functionals' (+2/+1) levels span 0.07 eV, or 3% of HSE06's gap. From the vacuum, the 4 functionals' (+1/0) levels span 0.25 eV, or 10% of HSE06's gap. From the vacuum, the 4 functionals' (0/-1) levels span 0.10 eV, or 4% of HSE06's gap. From the vacuum, the 4 functionals' (+1/-1) levels span 0.12 eV, or 5% of HSE06's gap.", "states": [{"charge": 2, "method": "HSE06", "net_spin_μB": 1, "structure": "One S lies 0.83 Å along the normal and 1.01 Å sideways from a site of Sn, with 1 S at 2.09 Å and 1 Al at 2.25 Å. From it, that site's other neighbours are 3 S at 2.67, 3.66 and 3.84 Å. One Al lies 0.41 Å along the normal and 0.87 Å sideways from a site of Sn, with 1 O at 1.76 Å, 3 S at 2.23 and 2.25 (×2) Å and 2 Sn at 3.01 and 3.04 Å. One O lies 0.86 Å inwards and 0.26 Å sideways from a site of S, with 1 Al at 1.76 Å and 2 Sn at 2.14 and 2.17 Å. A site of S is empty, and around it Sn–Sn is 4.15 Å, against 3.66 Å in the perfect sheet. The sheet bends by 0.3 Å across the cell. The Al and the O are 1.77 Å apart.", "largest_moments_μB": ["S 0.55", "S 0.26"], "Bader_charges_e": ["S -0.55", "Al +2.40", "O -1.46"], "one_electron_levels_in_the_gap_eV": {"HSE06": ["0.23: up, filled, 93% on S, 6% on Sn", "1.92: down, empty, 88% on S, 11% on Sn"], "r²SCAN+rVV10 with spin–orbit coupling": ["0.21: filled", "1.24: empty"]}, "charge_correction_eV": 2.39, "nearest_atoms": ["S 0.17 -1.23 0.82", "Al 0.52 0.55 -0.51", "O 0.54 2.05 0.42", "S 0.54 -2.25 -0.96", "Sn -1.19 3.03 -0.38", "Sn 2.38 2.95 -0.28", "S 2.47 0.69 -1.58", "S -1.27 0.83 -1.84", "S 2.65 -1.50 1.74", "Sn -1.27 -3.84 -0.14", "Sn -3.16 -0.16 -0.44", "S 0.62 4.08 -1.80", "Sn 2.56 -3.59 0.30", "S 0.50 -4.58 1.51", "S 4.07 1.85 1.34", "S -1.19 4.95 1.23", "S -2.87 1.76 1.13", "S -4.72 -1.27 1.26", "S 2.35 4.94 1.26", "S -2.90 -2.44 -1.46", "Sn 4.23 -0.32 0.06", "S -3.04 -4.53 1.43"], "next_states_found": [{"higher_by_eV": {"HSE06": 0.19}, "net_spin_μB": 1, "structure": "One S lies 0.05 Å along the normal and 1.19 Å sideways from a site of Sn, with 1 S at 2.06 Å and 1 Al at 2.25 Å. From it, that site's other neighbours are 3 S at 2.71, 3.52 and 3.56 Å. One Al lies 0.72 Å along the normal and 0.90 Å sideways from a site of Sn, with 1 O at 1.76 Å, 3 S at 2.21, 2.23 and 2.25 Å and 2 Sn at 3.02 Å. One O lies 0.98 Å inwards and 0.15 Å sideways from a site of S, with 1 Al at 1.76 Å and 2 Sn at 2.16 and 2.18 Å. A site of S is empty, and around it Sn–Sn is 4.14 Å, against 3.66 Å in the perfect sheet. The sheet bends by 0.4 Å across the cell. The Al and the O are 1.76 Å apart."}]}, {"charge": 1, "method": "HSE06", "net_spin_μB": 0, "structure": "One Al lies 0.37 Å along the normal and 0.87 Å sideways from a site of Sn, with 1 O at 1.77 Å, 4 S at 2.23, 2.27 (×2) and 2.71 Å and 2 Sn at 3.00 and 3.05 Å. From it, that site's other neighbours are 1 S at 3.66 Å. One O lies 0.85 Å inwards and 0.28 Å sideways from a site of S, with 1 Al at 1.77 Å and 2 Sn at 2.14 and 2.16 Å. The two sites are 2.57 Å apart. Of the host's atoms, these have drawn together: S–S from 3.59 to 2.11 Å. Of the host's atoms, these have drawn apart: S–Sn from 2.56 to 3.03 Å. The sheet bends by 0.4 Å across the cell. The Al and the O are 1.77 Å apart.", "Bader_charges_e": ["Al +2.41", "O -1.46"], "one_electron_levels_in_the_gap_eV": {"HSE06": ["0.27: filled, 93% on S, 6% on Sn"], "r²SCAN+rVV10 with spin–orbit coupling": ["0.34 (×2): filled"]}, "charge_correction_eV": 0.6, "nearest_atoms": ["Al -0.02 -0.76 -0.45", "O 0.02 0.76 0.45", "S -0.97 -2.42 0.77", "S -0.16 -3.42 -0.90", "Sn -1.69 1.73 -0.39", "Sn 1.88 1.62 -0.23", "S 1.96 -0.63 -1.47", "S -1.74 -0.38 -1.91", "S 2.11 -2.71 1.78", "S 0.15 2.79 -1.78", "S -3.35 0.47 1.13", "S -1.69 3.66 1.22", "S 3.59 0.60 1.43", "S 1.85 3.65 1.28", "Sn -3.46 -1.53 -0.42", "Sn 3.71 -1.65 0.24", "Sn 2.02 -4.76 0.47"], "next_states_found": [{"higher_by_eV": {"HSE06": 0.07}, "net_spin_μB": 0, "structure": "One Al lies 0.67 Å sideways from a site of Sn, with 1 O at 1.78 Å, 5 S at 2.30, 2.36, 2.49, 2.58 and 2.68 Å and 1 Sn at 3.07 Å. One O lies 0.68 Å inwards and 0.17 Å sideways from a site of S, with 1 Al at 1.78 Å and 2 Sn at 2.16 and 2.18 Å. Around a taken site of Sn, S–S has closed from 3.66 to 3.10 Å. The two sites are 2.57 Å apart. Of the host's atoms, these have drawn together: S–S from 3.59 to 2.13 Å. The sheet bends by 0.2 Å across the cell. The Al and the O are 1.77 Å apart."}, {"higher_by_eV": {"HSE06": 0.88}, "net_spin_μB": 2, "structure": "One Al lies 0.23 Å along the normal and 0.52 Å sideways from a site of Sn, with 1 O at 1.81 Å and 5 S at 2.35 (×2), 2.43 and 2.66 (×2) Å. One O lies 0.82 Å inwards from a site of S, with 1 Al at 1.81 Å and 2 Sn at 2.17 Å. Around a taken site of Sn, S–S has closed from 3.59 to 2.97 Å (×2). The two sites are 2.56 Å apart. The sheet bends by 0.2 Å across the cell. The Al and the O are 1.80 Å apart."}]}, {"charge": 0, "method": "HSE06", "net_spin_μB": 1, "structure": "One Al lies 0.40 Å sideways from a site of Sn, with 1 O at 1.84 Å and 5 S at 2.38, 2.47, 2.49, 2.51 and 2.63 Å. One O lies 0.76 Å inwards from a site of S, with 1 Al at 1.84 Å and 2 Sn at 2.16 Å. Around a taken site of Sn, S–S has closed from 3.59 to 3.02 Å. The two sites are 2.56 Å apart. The sheet bends by 0.2 Å across the cell. The Al and the O are 1.84 Å apart.", "largest_moments_μB": ["S 0.47", "S 0.44"], "Bader_charges_e": ["Al +2.40", "O -1.44"], "one_electron_levels_in_the_gap_eV": {"HSE06": ["0.08: down, filled, 92% on S, 7% on Sn", "1.49: down, empty, 93% on S"], "r²SCAN+rVV10 with spin–orbit coupling": ["0.08: filled", "0.71: empty"]}, "nearest_atoms": ["Al 0.03 -0.85 -0.15", "O -0.03 0.85 0.55", "S -1.65 -2.19 1.10", "Sn 1.70 1.88 -0.22", "Sn -1.77 1.86 -0.23", "S 1.66 -2.07 1.32", "S -0.16 -3.19 -1.33", "S 1.79 -0.21 -1.62", "S -1.81 -0.20 -1.67", "S -0.04 3.05 -1.66", "S -3.57 0.82 1.27", "S -1.82 3.92 1.31", "Sn 1.72 -4.29 0.10", "Sn 3.56 -1.21 -0.08", "S 1.72 3.94 1.32", "S 3.50 0.91 1.33", "Sn -3.64 -1.23 -0.27", "Sn -1.94 -4.50 -0.08"], "next_states_found": [{"higher_by_eV": {"HSE06": 0.09}, "net_spin_μB": 1, "structure": "One Al lies 0.17 Å along the normal and 0.45 Å sideways from a site of Sn, with 1 O at 1.81 Å and 4 S at 2.42 (×2) and 2.45 (×2) Å. From it, that site's other neighbours are 1 S at 3.35 Å. One O lies 0.65 Å inwards from a site of S, with 1 Al at 1.81 Å and 2 Sn at 2.17 Å. The two sites are 2.56 Å apart. The Al and the O are 1.82 Å apart."}, {"higher_by_eV": {"HSE06": 0.95}, "net_spin_μB": 1, "structure": "One S lies 0.71 Å inwards and 0.94 Å sideways from a site of S, with 1 S at 2.11 Å and 1 Al at 2.27 Å. From it, that site's other neighbours are 2 Sn at 2.95 and 3.06 Å. One Al lies 0.38 Å along the normal and 0.87 Å sideways from a site of Sn, with 1 O at 1.77 Å, 3 S at 2.25 (×2) and 2.27 Å and 2 Sn at 2.99 and 3.04 Å. From it, that site's other neighbours are 2 S at 2.82 and 3.72 Å. One O lies 0.83 Å inwards and 0.26 Å sideways from a site of S, with 1 Al at 1.77 Å and 2 Sn at 2.14 and 2.16 Å. The sheet bends by 0.3 Å across the cell. The Al and the O are 1.77 Å apart."}]}, {"charge": -1, "method": "HSE06", "net_spin_μB": 0, "structure": "One Al lies 0.22 Å sideways from a site of Sn, with 1 O at 1.90 Å and 5 S at 2.47 (×2), 2.50 (×2) and 2.60 Å. One O lies 0.78 Å inwards and 0.12 Å sideways from a site of S, with 1 Al at 1.90 Å and 2 Sn at 2.15 Å. The two sites are 2.57 Å apart. The Al and the O are 1.91 Å apart.", "Bader_charges_e": ["Al +2.39", "O -1.42"], "one_electron_levels_in_the_gap_eV": {"HSE06": ["0.05: filled, 92% on S, 7% on Sn", "0.15 (×2): filled, 92% on S, 7% on Sn"], "r²SCAN+rVV10 with spin–orbit coupling": ["0.04 (×2): filled", "0.08 (×4): filled", "0.17 (×4): filled"]}, "charge_correction_eV": 0.61, "nearest_atoms": ["Al 0.00 -0.89 -0.14", "O 0.00 0.89 0.54", "Sn -1.72 1.93 -0.21", "Sn 1.72 1.93 -0.21", "S 1.71 -2.01 1.30", "S -1.71 -2.01 1.30", "S 1.82 -0.12 -1.62", "S -1.82 -0.12 -1.62", "S 0.00 -3.11 -1.50", "S 0.00 3.14 -1.64", "S -1.77 4.03 1.32", "S 1.77 4.03 1.32", "Sn 1.77 -4.16 -0.06", "Sn -1.77 -4.16 -0.06", "S 3.55 1.01 1.34", "S -3.55 1.01 1.34", "Sn 3.58 -1.11 -0.10", "Sn -3.58 -1.11 -0.10"]}], "lowest_neutral_shapes_of_the_search": [{"method": "r²SCAN+rVV10, roughly, in the small cell", "above_the_lowest_eV": 0.0, "net_spin_μB": 1, "structure": "One Al lies 0.39 Å sideways from a site of Sn, with 1 O at 1.85 Å and 5 S at 2.38, 2.47, 2.50, 2.53 and 2.62 Å. One O lies 0.75 Å inwards and 0.05 Å sideways from a site of S, with 1 Al at 1.85 Å and 2 Sn at 2.17 Å. Around a taken site of Sn, S–S has closed from 3.61 to 3.09 Å. The two sites are 2.57 Å apart. The Al and the O are 1.85 Å apart."}, {"method": "r²SCAN+rVV10, roughly, in the small cell", "above_the_lowest_eV": 0.08, "net_spin_μB": 1, "structure": "One Al lies 0.17 Å along the normal and 0.44 Å sideways from a site of Sn, with 1 O at 1.82 Å and 4 S at 2.42 (×2) and 2.46 (×2) Å. From it, that site's other neighbours are 1 S at 3.22 Å. One O lies 0.65 Å inwards from a site of S, with 1 Al at 1.82 Å and 2 Sn at 2.17 Å. The two sites are 2.57 Å apart. The Al and the O are 1.82 Å apart."}, {"method": "r²SCAN+rVV10, roughly, in the small cell", "above_the_lowest_eV": 0.21, "net_spin_μB": 1, "structure": "One Al lies 0.23 Å along the normal and 0.42 Å sideways from a site of Sn, with 1 O at 1.87 Å and 4 S at 2.32, 2.40, 2.43 and 2.55 Å. From it, that site's other neighbours are 1 S at 3.28 Å. One O lies 0.85 Å inwards and 0.14 Å sideways from a site of S, with 1 Al at 1.87 Å and 2 Sn at 2.15 and 2.18 Å. The two sites are 2.57 Å apart. The Al and the O are 1.86 Å apart."}, {"method": "r²SCAN+rVV10, roughly, in the small cell", "above_the_lowest_eV": 0.21, "net_spin_μB": 1, "structure": "One Al lies 0.20 Å along the normal and 0.22 Å sideways from a site of Sn, with 1 O at 1.86 Å and 4 S at 2.36, 2.45 (×2) and 2.53 Å. From it, that site's other neighbours are 1 S at 3.16 Å. One O lies 0.83 Å inwards and 0.22 Å sideways from a site of S, with 1 Al at 1.86 Å and 2 Sn at 2.14 and 2.25 Å. The two sites are 2.57 Å apart. The Al and the O are 1.87 Å apart."}], "run_times": ["r²SCAN+rVV10 single point in our DFT code (36 atoms): 12 s on 4 vCPUs (AMD EPYC).", "r²SCAN+rVV10 rough relaxations of the search, up to eight in turn, in our DFT code, 16 runs (36 atoms): 69 to 1,118 s each on 4 vCPUs (AMD EPYC 9755).", "relaxations with a learned potential, and not DFT (36 atoms): 3 s on one shared H100.", "r²SCAN+rVV10 single point in our DFT code, 6 runs (108 atoms): 35 to 178 s each on 16 vCPUs (AMD EPYC, AMD EPYC 9755, Intel Xeon 6975P-C).", "r²SCAN+rVV10 relaxation in our DFT code, 14 runs (108 atoms): 229 to 562 s each on 16 vCPUs (AMD EPYC 9755).", "HSE06 single point in our DFT code (108 atoms): 15 s on one H200.", "HSE06 relaxation in our DFT code, 14 runs (108 atoms): 15 to 36 s each on one H100.", "HSE06 search for a lower electronic state in our DFT code, 6 runs (108 atoms): 35 to 56 s each on one H100.", "r²SCAN+rVV10 search for a lower electronic state in our DFT code, 6 runs (108 atoms): 253 to 514 s each on 16 vCPUs (AMD EPYC 9755).", "screened hybrid single point in our DFT code (108 atoms): 28 s on one H200.", "screened hybrid single point with a search for a lower electronic state in our DFT code, 4 runs (108 atoms): 48 to 115 s each on one H100.", "rev-vdW-DF2 single point in our DFT code (108 atoms): 37 s on 16 vCPUs (AMD EPYC).", "rev-vdW-DF2 relaxation with a search for a lower electronic state in our DFT code, 4 runs (108 atoms): 186 to 379 s each on 16 vCPUs (AMD EPYC 9755, Intel Xeon 6975P-C).", "r²SCAN+rVV10 spin–orbit single point in our DFT code (108 atoms): 14 s on one H200.", "r²SCAN+rVV10 spin–orbit single point with a search for a lower electronic state in our DFT code, 4 runs (108 atoms): 14 to 32 s each on one H100."]}